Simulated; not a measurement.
{"material": "amorphous SiO₂/largely crystalline HfO₂ with an oxide layer of 75% Ti and 25% Y", "family": "dipole layers between amorphous silica and largely crystalline hafnia", "design": {"dopant": "Ti", "codopant": "Y", "share": 25}, "added_cations_1e14_per_cm2": {"Ti": 5.44, "Y": 1.81}, "method": "Learned potentials made this structure. NEP89 quenched the two films, and PET-MAD relaxed them, and then, with every mass set to 25 u, melted the middle of the stack at 5000 K, held it at 3200 K for 4.5 ps, cooled it to 1400 K in 9 ps and then to 100 K, and relaxed it. r²SCAN at 500 eV (PAW, Γ point, dipole correction) then relaxed it for up to 12 steps, towards 0.12 eV/Å. Atoms tagged 0 stayed where the potentials put them, and those tagged 2 moved as one body. The undoped stacks' and crystalline oxides' values were calculated beforehand in the DFT code, with the same PAW files. A threshold shift is the vacuum step of a blank, which is the same stack with a layer of HfO₂, less this stack's.", "check_against_measurements": "This method missed its check: for six elements, differences between mean shifts were 0.32 V off, where 0.25 was allowed and predicting no change gives 0.44. That supports a large change's direction, and not its size. The other quantities are unchecked. Measured with Ti alone, in other stacks: about +0.25 V for 1 nm of its oxide (Maeng et al., Applied Physics Letters 96, 082905, 2010). Measured with Y alone, in other stacks: −0.14 V for 0.1 nm of its oxide, and −0.22 V for 0.7 nm (Zheng et al., IEEE Transactions on Electron Devices, 2022).", "limits": "There is no silicon channel, gate metal or fixed charge, and the layer was put at the interface by hand. The potentials have no explicit long-range electrostatics. PET-MAD's energies favour large dipoles more than r²SCAN's do, so it probably exaggerates differences between layers. The slab's free faces can set its gap. The melt's height is fixed by an assumed volume for each oxide, which the added thickness mostly repeats.", "note": "This is one small glass. Its step scatters from glass to glass by 0.6 to 1.2 V, depending on the layer, so only the mean of many is a prediction. A state's shares are as the DFT code divides it among the atoms, and another division would give other shares.", "zero_of_the_shifts": "The blank only adds HfO₂ to HfO₂, which should shift nothing, yet its vacuum step lies 0.26 ± 0.05 V from that of the stack with no layer, for an unknown cause. So the zero of these shifts is unsure by about that much, and those from the blank were mostly more negative than the measured ones. This layer's mean shift is negative from the blank and positive from the stack with no layer, so the calculation doesn't show which way it moves a threshold.", "threshold_shift_of_all_cells_V": {"mean": -0.105, "standard_error": 0.063, "cells": 127, "mean_from_the_stack_with_no_layer": 0.158}, "r2SCAN": {"vacuum_step_hafnia_less_silica_eV": -1.209, "slab_gap_eV": 3.19, "highest_filled_state_shares": {"O": 0.93, "Si": 0.07, "Hf": 0.0, "Ti": 0.0, "Y": 0.0}, "lowest_empty_state_shares": {"O": 0.2, "Si": 0.01, "Hf": 0.01, "Ti": 0.77, "Y": 0.01}, "threshold_shift_V": -0.02, "largest_force_left_eV_per_angstrom": 0.075, "dopants": {"Ti": {"effective_coordination_number": 4.07, "oxygen_bond_angstrom": 1.854, "share_of_its_oxygens_on_Si": 0.35, "share_of_its_oxygens_on_Hf": 0.48}, "Y": {"effective_coordination_number": 6.26, "oxygen_bond_angstrom": 2.313, "share_of_its_oxygens_on_Si": 0.17, "share_of_its_oxygens_on_Hf": 0.67}}, "Si_O_Si_bridges": 42, "oxygens_on_one_Si": 11, "O_O_bonds": 0}, "structure_from_the_learned_potentials": {"cell_angstrom": [10.5, 10.5, 29.0], "elements": "O Si O O Si Si O O O O O Si O Si O Si O O Si O O O O Si Si O Si O Si O Si O O O Si Si O O Si O O O Si O Si O Si Si Si O O O Si Si O O O Si O O O O O O O Si O O O O O O O O O Hf Hf O O O O O O O O Hf O O O O O O O Hf O O O O O O Hf Hf O O O O Hf O Hf Hf O O O Hf Hf O O O O Hf O O O Hf O Hf O O O Hf Hf Hf O Hf O Hf O Hf Hf Hf Hf O O Hf O Ti O O Ti O O Y O O O Ti O Ti O O Ti O O Y O Ti O", "tags": "10000011001001100010110110111100101010111001000100110000111000100000101021221112222212211222121221111221111112211112122111212222222222111122111111111111111111111111111", "positions_angstrom": [[8.412, 9.359, 9.741], [5.124, 1.172, 6.323], [5.323, 3.706, 8.661], [8.865, 1.651, 6.026], [7.66, 2.62, 6.545], [10.136, 1.412, 6.996], [7.051, 1.599, 13.015], [3.246, 0.332, 10.682], [8.237, 4.099, 6.293], [4.528, 6.225, 8.667], [10.121, 8.477, 12.434], [8.641, 9.618, 8.153], [7.549, 8.554, 5.302], [3.168, 1.009, 12.147], [2.82, 2.584, 12.027], [0.167, 6.698, 8.687], [8.772, 8.165, 7.451], [3.753, 8.69, 9.128], [2.669, 9.861, 9.52], [9.89, 0.076, 7.875], [1.06, 2.997, 10.186], [4.728, 1.003, 12.638], [0.75, 8.021, 7.891], [8.69, 8.212, 13.214], [0.689, 8.147, 11.229], [2.434, 0.303, 8.187], [7.201, 8.793, 10.698], [7.679, 7.924, 11.979], [2.188, 3.751, 11.095], [3.264, 4.35, 10.045], [5.025, 7.752, 8.712], [9.002, 6.321, 5.483], [6.079, 1.912, 10.426], [10.246, 2.674, 8.025], [4.673, 5.041, 14.711], [6.013, 2.256, 8.858], [4.942, 3.417, 14.386], [3.163, 4.462, 7.264], [10.108, 3.162, 9.555], [1.544, 4.821, 12.109], [6.443, 10.052, 11.32], [3.552, 1.296, 5.943], [1.809, 5.321, 6.962], [2.212, 0.356, 13.281], [9.44, 5.14, 6.511], [1.423, 5.681, 8.515], [2.34, 0.419, 6.577], [7.756, 5.528, 15.012], [8.935, 7.883, 5.843], [7.305, 10.165, 7.429], [1.295, 9.302, 10.238], [8.556, 4.143, 14.806], [4.047, 4.688, 8.656], [1.264, 8.144, 6.342], [5.156, 1.198, 7.961], [0.493, 4.634, 6.241], [6.203, 7.906, 9.802], [6.146, 1.051, 11.793], [5.714, 8.754, 16.187], [9.471, 5.82, 7.989], [0.996, 1.225, 6.172], [10.416, 8.448, 5.438], [6.183, 5.636, 14.669], [2.024, 6.709, 6.095], [6.22, 2.295, 5.833], [6.49, 9.203, 6.38], [7.465, 2.416, 8.149], [5.609, 8.139, 7.236], [10.422, 7.093, 10.221], [2.268, 9.375, 6.055], [8.882, 3.669, 10.275], [5.518, 10.246, 5.646], [4.562, 5.065, 23.648], [5.713, 5.03, 20.027], [7.047, 10.314, 21.881], [8.522, 3.314, 23.268], [9.718, 6.808, 19.625], [5.727, 8.666, 19.927], [7.917, 5.899, 16.586], [1.797, 3.311, 21.882], [4.564, 8.563, 23.645], [7.044, 3.315, 21.885], [9.769, 3.322, 21.68], [4.565, 1.564, 23.645], [4.54, 0.923, 15.345], [5.932, 5.065, 22.175], [4.522, 10.316, 21.688], [5.634, 10.466, 17.97], [0.179, 9.153, 15.501], [1.797, 6.81, 21.884], [2.122, 1.559, 23.695], [9.817, 1.566, 23.634], [0.424, 1.593, 20.013], [0.683, 5.061, 22.167], [8.543, 8.355, 16.65], [7.376, 8.565, 23.696], [2.121, 5.058, 23.697], [3.186, 8.58, 20.032], [0.372, 7.209, 17.917], [8.416, 1.571, 19.706], [1.678, 1.434, 18.313], [0.686, 8.56, 22.165], [4.518, 6.816, 21.69], [8.624, 6.82, 14.23], [8.198, 0.002, 17.748], [0.981, 3.334, 15.041], [6.989, 1.686, 18.181], [0.997, 6.631, 14.628], [6.913, 8.677, 17.901], [0.687, 1.56, 22.164], [7.377, 1.563, 23.695], [5.658, 3.362, 18.029], [5.952, 6.823, 18.167], [9.474, 10.298, 19.523], [4.26, 3.294, 19.521], [2.122, 8.562, 23.696], [3.252, 5.038, 19.525], [7.046, 6.814, 21.886], [1.799, 10.311, 21.879], [10.026, 6.997, 16.03], [5.71, 1.571, 19.979], [6.915, 1.739, 16.02], [9.815, 5.066, 23.641], [9.623, 3.319, 19.461], [9.817, 8.562, 23.636], [8.523, 6.812, 23.269], [4.517, 3.319, 21.69], [9.77, 6.815, 21.68], [7.375, 5.064, 23.698], [3.267, 3.31, 23.274], [8.523, 10.312, 23.266], [5.934, 1.563, 22.174], [9.773, 10.314, 21.68], [3.269, 10.31, 23.272], [0.444, 8.526, 20.109], [6.91, 4.996, 18.246], [3.138, 1.518, 19.77], [4.389, 6.816, 19.543], [3.269, 6.81, 23.274], [5.935, 8.564, 22.173], [4.402, 10.321, 19.645], [8.41, 5.273, 19.525], [0.414, 5.05, 19.904], [1.833, 8.594, 18.567], [10.419, 5.114, 16.613], [6.008, 1.86, 14.553], [2.986, 9.064, 15.462], [0.298, 2.905, 17.831], [9.058, 10.12, 15.821], [3.704, 4.907, 16.006], [2.932, 3.014, 17.739], [1.95, 5.135, 17.706], [3.794, 5.782, 13.576], [8.22, 3.344, 17.904], [1.86, 0.962, 16.164], [4.412, 9.89, 16.375], [1.963, 7.54, 12.016], [1.687, 10.146, 14.953], [3.034, 7.08, 17.983], [0.479, 10.215, 18.193], [2.039, 6.188, 13.234], [8.453, 8.44, 19.4], [9.59, 1.329, 15.708], [3.032, 2.734, 15.518], [3.13, 10.12, 17.969], [9.973, 3.318, 15.889], [8.381, 9.489, 14.158]]}, "structure_after_r2SCAN": {"cell_angstrom": [10.5, 10.5, 29.0], "elements": "O Si O O Si Si O O O O O Si O Si O Si O O Si O O O O Si Si O Si O Si O Si O O O Si Si O O Si O O O Si O Si O Si Si Si O O O Si Si O O O Si O O O O O O O Si O O O O O O O O O Hf Hf O O O O O O O O Hf O O O O O O O Hf O O O O O O Hf Hf O O O O Hf O Hf Hf O O O Hf Hf O O O O Hf O O O Hf O Hf O O O Hf Hf Hf O Hf O Hf O Hf Hf Hf Hf O O Hf O Ti O O Ti O O Y O O O Ti O Ti O O Ti O O Y O Ti O", "tags": "10000011001001100010110110111100101010111001000100110000111000100000101021221112222212211222121221111221111112211112122111212222222222111122111111111111111111111111111", "positions_angstrom": [[8.416, 9.389, 9.735], [5.124, 1.172, 6.323], [5.323, 3.706, 8.661], [8.865, 1.651, 6.026], [7.66, 2.62, 6.545], [10.136, 1.412, 6.996], [7.363, 1.428, 12.788], [3.419, 0.428, 10.535], [8.237, 4.099, 6.293], [4.528, 6.225, 8.667], [10.409, 8.608, 12.322], [8.641, 9.618, 8.153], [7.549, 8.554, 5.302], [3.334, 1.064, 12.0], [2.885, 2.614, 12.002], [0.167, 6.698, 8.687], [8.772, 8.165, 7.451], [3.753, 8.69, 9.128], [2.744, 9.905, 9.489], [9.89, 0.076, 7.875], [1.046, 3.028, 10.22], [4.856, 1.132, 12.539], [0.75, 8.021, 7.891], [9.0, 8.321, 13.068], [0.887, 8.179, 11.12], [2.434, 0.303, 8.187], [7.228, 8.764, 10.672], [7.879, 8.003, 11.941], [2.213, 3.763, 11.081], [3.272, 4.344, 10.025], [5.025, 7.752, 8.712], [9.002, 6.321, 5.483], [6.181, 1.891, 10.392], [10.246, 2.674, 8.025], [5.256, 5.181, 14.306], [6.013, 2.256, 8.858], [5.609, 3.562, 14.076], [3.163, 4.462, 7.264], [10.106, 3.179, 9.554], [1.701, 4.897, 12.089], [6.343, 9.957, 11.261], [3.552, 1.296, 5.943], [1.809, 5.321, 6.962], [2.417, 0.268, 13.046], [9.44, 5.14, 6.511], [1.423, 5.681, 8.515], [2.34, 0.419, 6.577], [8.33, 5.594, 14.672], [8.935, 7.883, 5.843], [7.305, 10.165, 7.429], [1.364, 9.408, 10.181], [9.113, 4.197, 14.475], [4.047, 4.688, 8.656], [1.264, 8.144, 6.342], [5.156, 1.198, 7.961], [0.493, 4.634, 6.241], [6.239, 7.85, 9.786], [6.248, 0.986, 11.713], [6.377, 8.836, 15.915], [9.471, 5.82, 7.989], [0.996, 1.225, 6.172], [10.416, 8.448, 5.438], [6.758, 5.801, 14.336], [2.024, 6.709, 6.095], [6.22, 2.295, 5.833], [6.49, 9.203, 6.38], [7.465, 2.416, 8.149], [5.609, 8.139, 7.236], [10.5, 7.127, 10.216], [2.268, 9.375, 6.055], [8.885, 3.724, 10.259], [5.518, 10.246, 5.646], [5.406, 5.19, 23.274], [6.499, 5.131, 19.674], [7.89, 10.439, 21.507], [9.365, 3.439, 22.894], [10.509, 6.934, 19.271], [6.538, 8.806, 19.572], [8.557, 5.954, 16.238], [2.64, 3.436, 21.508], [5.408, 8.688, 23.271], [7.887, 3.44, 21.511], [10.612, 3.448, 21.306], [5.408, 1.689, 23.271], [5.28, 1.103, 15.133], [6.775, 5.19, 21.801], [5.365, 10.441, 21.314], [6.384, 10.598, 17.627], [0.721, 9.196, 15.22], [2.64, 6.936, 21.51], [2.966, 1.684, 23.321], [10.66, 1.691, 23.26], [1.244, 1.726, 19.654], [1.527, 5.186, 21.793], [9.192, 8.4, 16.409], [8.22, 8.69, 23.322], [2.965, 5.184, 23.323], [3.988, 8.701, 19.64], [1.129, 7.312, 17.538], [9.233, 1.684, 19.371], [2.459, 1.565, 17.96], [1.53, 8.685, 21.791], [5.362, 6.941, 21.316], [9.171, 6.894, 13.959], [8.944, 0.093, 17.455], [1.603, 3.451, 14.71], [7.77, 1.794, 17.892], [1.645, 6.741, 14.424], [7.61, 8.784, 17.636], [1.53, 1.685, 21.79], [8.221, 1.688, 23.321], [6.425, 3.477, 17.658], [6.704, 6.921, 17.849], [10.275, 10.403, 19.178], [5.04, 3.419, 19.154], [2.966, 8.687, 23.322], [4.036, 5.155, 19.148], [7.889, 6.939, 21.512], [2.643, 10.437, 21.505], [10.608, 7.054, 15.748], [6.516, 1.703, 19.629], [7.739, 1.798, 15.759], [10.658, 5.192, 23.267], [10.424, 3.447, 19.101], [10.66, 8.688, 23.262], [9.366, 6.937, 22.895], [5.36, 3.444, 21.316], [10.613, 6.94, 21.306], [8.218, 5.189, 23.324], [4.111, 3.435, 22.9], [9.366, 10.438, 22.892], [6.777, 1.688, 21.8], [10.616, 10.44, 21.306], [4.112, 10.435, 22.897], [1.272, 8.631, 19.733], [7.679, 5.094, 17.921], [3.943, 1.651, 19.413], [5.144, 6.918, 19.184], [4.112, 6.935, 22.9], [6.778, 8.69, 21.799], [5.172, 10.456, 19.289], [9.21, 5.402, 19.159], [1.228, 5.171, 19.517], [2.616, 8.703, 18.172], [11.034, 5.177, 16.339], [6.712, 2.038, 14.393], [3.602, 9.189, 15.221], [1.038, 2.986, 17.461], [9.645, 10.235, 15.564], [4.255, 5.061, 15.579], [3.676, 3.149, 17.367], [2.67, 5.269, 17.345], [4.348, 5.826, 13.125], [8.988, 3.45, 17.579], [2.567, 1.114, 15.847], [5.096, 9.995, 16.049], [2.245, 7.56, 11.738], [2.204, 10.213, 14.78], [3.803, 7.183, 17.618], [1.251, 10.327, 17.831], [2.539, 6.257, 12.976], [9.248, 8.558, 19.09], [10.318, 1.375, 15.383], [3.672, 2.86, 15.126], [3.879, 10.27, 17.63], [10.624, 3.418, 15.59], [8.746, 9.59, 14.03]]}, "run_times": ["melt and quench of 2 cells with the learned potential PET-MAD, 64 runs (167 atoms): 3,027 to 7,310 s each on 4 vCPUs (AMD EPYC, Intel Xeon).", "r²SCAN relaxation, 128 runs (167 atoms): 113 to 884 s each on 16 vCPUs (AMD EPYC, Intel Xeon).", "HSE06 single point, 4 runs (167 atoms): 478 to 940 s each on 16 vCPUs (AMD EPYC, Intel Xeon)."]}